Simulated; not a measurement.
{"formula": "La2AgAu2", "space_group": "P4/mbm", "property": "optical response and colour of a metal", "method": {"name": "r²SCAN", "program": "dft", "known_error": "In our tests on 21 metals, its reflectance near 633 nm missed the measured one by 4 percentage points in the median, but by 19 to 28 in copper, TiN and AuAl₂, and in an earlier test by 38 in VN."}, "notes": ["The spectrum is that of independent particles, without local fields or spin–orbit coupling. The free electrons' damping isn't calculated, but taken as 0.1 eV. The transitions between bands are smeared by 0.1 eV, and their lifetimes, which would smooth peaks and dips, are left out.", "A reflectance is a flat surface's at normal incidence, and the colour is that of its mirror reflection in daylight. They and ε are means over polarisations. The film is free-standing and has that mean ε, and the sunlight is AM1.5G. The sphere is far smaller than the wavelength, and a value for a range is a mean over photon energy. The dip is the lowest clear local minimum from 390 to 750 nm, and its place is only rough.", "r²SCAN puts the filled d bands of Ag and Au too high, so any transitions from them begin too low, in a true metal by some tenths of an eV. r²SCAN misplaces the f levels of La, so the transitions from or to them are unreliable.", "The lowest plasmon is taken as the first energy at which ε₁ rises through zero with an ε₂ under 2, or under 5 if that zero is sharp. The strongest peak of energy loss can lie far higher. Over 8 eV ε₁ often grazes zero, so the plasmon can be many eV wide, and another zero could have counted. Its energy hasn't been tested against measurement."], "values": {"unscreened_plasma_energy_of_free_electrons_eV": 3.91, "least_unscreened_plasma_energy_over_polarisations_eV": 3.69, "polarisation_of_plasmon_and_onset": "none, as they are those of the mean ε", "lowest_plasmon_eV": 11.19, "interband_onset_eV": null, "reflectance_percent": {"450 nm": 38, "550 nm": 50, "633 nm": 61, "650 nm": 62}, "permittivity_at_633_nm": {"ε1": -6.8, "ε2": 9.6}, "dip_in_reflectance": {"wavelength_nm": 410, "reflectance_percent": 32}, "interband_ε2": {"0.5 eV": 91, "0.75 eV": 48, "1 eV": 26, "1.25 eV": 23, "1.5 eV": 14, "2 eV": 9.0, "3 eV": 6.3, "5 eV": 6.8}, "plasmonic_quality_−ε1/ε2_at_633_nm": 0.71, "colour_CIELAB": {"L*": 77, "a*": 3, "b*": 14, "C*": 15}, "sunlight_absorbed_by_an_opaque_piece_percent": 38, "daylight_through_a_10_nm_film_percent": 45, "width_of_hyperbolic_range_eV": 0.0, "absorption_of_a_small_sphere_in_water_um2_per_um3": {"400 to 700 nm": 30, "700 to 1350 nm": 6.3}, "mean_interband_ε2_from_800_to_2500_nm": 35}, "structure": {"cell": {"a": 8.058, "c": 4.02}, "sites": [["La", "4g", 0.1723, 0.6723, 0], ["Ag", "2b", 0, 0, 0.5], ["Au", "4h", 0.3715, 0.8715, 0.5]], "relaxed_in": "r²SCAN", "starting_structure": "a calculated one from the Open Quantum Materials Database"}, "ground_state": {"method": "r²SCAN", "program": "dft", "energy_above_hull_meV_per_atom": 25, "magnetic_order": "none"}, "notes_on_the_results": {"notes": ["The free electrons' plasma energy is 3.91 eV (4.0 across c and 3.7 along c). The mean ε₁ first rises through zero at 2.85 eV, but with an ε₂ of 6.4 that is too damped to count as a plasmon. The lowest zero that is sharp, or has little loss, is the plasmon at 11.19 eV.", "Up to 8 eV, the mean ε₂ of the transitions between bands has local peaks of 8.2 at 3.4 eV and 7.3 at 4.8 eV. It is already over 1 at 0.3 eV, the lowest energy that is looked at, so no onset is given. A clear window, in which it stays under 1 just above the plasmon, is looked for only where the plasmon lies under 5 eV.", "At 633 nm, depending on the polarisation, it reflects 59% across c and 64% along c, a contrast of 5 points.", "Between 0.5 and 5 eV, a small sphere of it in water absorbs with its most prominent peak at 3.96 eV, where its cross-section for each volume is 53 μm² per μm³ and ε is −0.16 + 5.3i for the polarisation that absorbs most. The sphere's plasmon needs ε₁ near −3.5 and a small ε₂.", "From 3.42 eV to 3.98 eV, ε₁ is negative for one polarisation and positive for another, and that is the widest of several such stretches. But to count as hyperbolic it has to be larger in size than ε₂ in both, and no such range is 0.05 eV wide. Within that stretch it comes nearest at 3.48 eV, where ε is 0.67 + 7.0i across c and −0.95 + 10i along c."]}, "run_times": {"this_property": ["r²SCAN single point with independent-particle optics (10 atoms, 224 k-points, 112-point k-mesh for the optics, 202 bands, k·p interpolation between the k-points): 2.3 min on 4 vCPUs (AMD EPYC)."]}}